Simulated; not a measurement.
{"formula": "BaSrCaMgSi2O8", "space_group": "P3m1", "property": "spin–orbit splittings at the band edges", "method": {"name": "r²SCAN with spin–orbit coupling", "program": "dft", "known_error": "In our tests on 11 semiconductors with no atom heavier than tellurium, r²SCAN's split-off energies were typically 5% under the measured ones (in Carrier and Wei, arXiv:cond-mat/0403409), while its gaps are usually too narrow, and its spin splittings have had only one test against measurement (Sakano et al., arXiv:1205.3005)."}, "notes": ["The bands, and so the gap, were made self-consistent with spin–orbit coupling, with no atom moved.", "The remaining notes are on the crystal's structure and ground state.", "The gap in r²SCAN is typically 20 to 30% too narrow, by our tests."], "values": {"r²SCAN_gap_without_the_coupling_eV": 5.74, "r²SCAN_gap_with_the_coupling_eV": 5.73, "valence_top_at": "K", "conduction_bottom_at": "Γ", "valence_spin_splitting_meV": 4, "conduction_spin_splitting_meV": 0, "conduction_spin_splitting_coefficient_α_eV_Å": "under 0.05"}, "structure": {"cell": {"a": 5.463, "c": 6.908}, "sites": [["Ba", "1a", 0, 0, 0], ["Sr", "1b", "1/3", "2/3", 0.3441], ["Ca", "1c", "2/3", "1/3", 0.6645], ["Mg", "1a", 0, 0, 0.5009], ["Si", "1b", "1/3", "2/3", 0.7739], ["Si", "1c", "2/3", "1/3", 0.2262], ["O", "1b", "1/3", "2/3", 0.0046], ["O", "1c", "2/3", "1/3", 0.9923], ["O", "3d", 0.1747, 0.8253, 0.6783], ["O", "3d", 0.8247, 0.1753, 0.3231]], "relaxed_in": "r²SCAN", "starting_structure": "a calculated one from the Materials Project"}, "ground_state": {"method": "r²SCAN", "program": "dft", "energy_above_hull_meV_per_atom": 14, "magnetic_order": "none"}, "notes_on_the_results": {"notes": ["Without the coupling, neither edge is a threefold level that lies clear of the other bands, so no split-off energy is given.", "Spins at the valence edge: the band's two branches lie 3.6 meV apart. The edge is a valley away from the k-points at which time reversal makes them meet, so it has no linear coefficient.", "Spins at the conduction edge: the band's two branches lie within 1 meV of each other. Near Γ they have no splitting that is linear in k, or one with a coefficient under 0.05 eV Å."]}, "run_times": {"this_property": ["r²SCAN+SOC single point with band energies (14 atoms, 72 k-points, with a search for the band edges over many further k-points): 27 s on 16 vCPUs (AMD EPYC)."]}}